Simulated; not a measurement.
{"formula": "Nb7Ni6", "space_group": "R-3m", "property": "pair of antisites", "of": {"defect": "Nb and Ni on each other's sites", "charge": 0}, "method": {"name": "r²SCAN supercell, relaxed in a fixed cell", "program": "dft", "known_error": "It wasn't checked against measurement; in seven tests a larger cell changed it by up to 0.34 eV, and may change it by more where the two atoms aren't neighbours or leave their sites."}, "notes": ["Two nearby atoms of unlike elements, from among Nb and Ni, were exchanged in a ferromagnetic supercell of 52 atoms that repeats every 9.8 Å, and all atoms were relaxed in the fixed cell.", "An element's sites are numbered in the order in which the structure lists them."], "caution": "Some of these results are doubtful; see the notes after them.", "values": {"energy_to_exchange_two_nearby_atoms_eV": 0.46}, "structure": {"cell": {"a": 4.902, "c": 26.841}, "sites": [["Nb", "3a", 0, 0, 0], ["Nb", "6c", 0, 0, 0.1641], ["Nb", "6c", 0, 0, 0.347], ["Nb", "6c", 0, 0, 0.4514], ["Ni", "18h", 0.1635, 0.8365, 0.7448]], "relaxed_in": "r²SCAN", "starting_structure": "a calculated one from the Materials Project"}, "ground_state": {"method": "r²SCAN", "program": "dft", "energy_above_hull_meV_per_atom": 0, "magnetic_order": "ferromagnetic", "kind_of_order_is_decided_in_this_method": false}, "notes_on_the_results": {"notes": ["The cheapest pair is Nb1–Ni (2.55 Å), whose exchange takes 0.46 eV.", "The mean distance to the atoms that were nearest to each site goes from 2.55 to 2.49 Å with Ni on Nb1's site (1 Nb and 5 Ni) and from 2.53 to 2.59 Å with Nb on Ni's site (5 Ni and 2 Nb, which end at 2.46 to 2.84 Å).", "It changes the crystal's net moment by −3.51 μB. The supercell loses most of its net moment, so a lone defect's effect on the moment may be very different.", "A learned potential (PET-OMat) gave DFT its first guesses, and found no other low minimum by pushing the atoms around this pair, leaving aside any in which it goes back. Also relaxed: Nb3–Ni (2.83 Å), 0.57 eV higher. Further pairs were relaxed only with that potential, which puts Nb3–Ni (3.00 Å), Nb2–Ni (2.72 Å), Nb4–Ni (2.67 Å) and Nb2–Ni (2.81 Å) higher, though it can misrank them.", "The remaining notes are on the crystal's structure and ground state.", "The magnetic order is undecided, since the lowest states are too close to rank with confidence. DFT often gives a metal weak moments that the real one lacks, so this one's may not be real."]}, "run_times": {"this_property": ["The learned potential PET-OMat, relaxations of a supercell with an antisite pair (52 atoms, 6 defect positions): 31 s on 16 vCPUs (AMD EPYC).", "r²SCAN relaxation in a fixed cell, 6 runs (52 atoms, 25 k-points, spin-polarised): from 2.2 min (5 steps) to 7.4 min (4 steps) on 16 vCPUs (AMD EPYC), summing to 24 min.", "r²SCAN single point, 18 runs: from 31 s (13 atoms, 864 k-points, spin-polarised) to 2.7 min (52 atoms, 6×6×6 k-mesh) on 16 vCPUs (AMD EPYC), summing to 33 min.", "r²SCAN single point, 2 runs (13 atoms, 100 k-points, spin-polarised): 19 to 21 s each on 4 vCPUs (AMD EPYC).", "Together these used 15 vCPU-hours.", "Its runs, timed or not, include those on the perfect crystal."]}}